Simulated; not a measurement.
{"formula": "Rb3IrF6", "space_group": "C2/m", "property": "relaxed structure and formation energy", "method": {"name": "r²SCAN", "program": "our DFT code", "known_error": "On oxides and halides in our tests, it missed measured formation enthalpies by 0.07 eV per atom and volumes by 1% on average. Its competing phases and elements may have used any of our builds. Put on one zero, their energies agreed within 0.13 meV per atom in nine of ten, but about one magnetic run in fifty ended in another state."}, "notes": ["A learned potential took the relaxation's first steps, and DFT finished it. No distortion of lower symmetry was looked for, except any that an order of spins or orbitals brings, so the crystal may be unstable against one.", "The values with spin–orbit coupling rest on a further run, with no atom moved. All the others leave it out. In our tests on six compounds, our DFT code and VASP differed by 0.01 eV per atom on average in the coupling's effect on the formation energy.", "The hull is built from a list of measured and predicted phases of these elements, in the same method. Most of those were relaxed by a learned potential and then loosely by DFT, which in a few left the potential's cell as it was.", "In our tests the cohesive energies of 22 transition metals missed by 0.4 eV per atom on average, and a compound carries its elements' errors in proportion.", "A label such as Rb1 counts that element's sites, in the structure's order.", "The formation energy is relative to bcc Rb, fcc Ir and F₂ molecules.", "In our tests on compounds of Rh, Ir, Pd, Pt or Au with oxygen or a halogen, the gap in r²SCAN was typically 30 to 50% narrower than HSE06's, which may itself be too wide.", "With spin–orbit coupling a gap in r²SCAN is usually too narrow, so it needn't be nearer the real one than the gap without."], "structure": {"cell": {"a": 10.799, "b": 6.222, "c": 6.692, "beta": 122.85}, "sites": [["Rb", "2a", 0, 0, 0], ["Rb", "4i", 0.2358, 0, 0.7284], ["Ir", "2d", 0, 0.5, 0.5], ["F", "4i", 0.2945, 0, 0.2029], ["F", "8j", 0.0537, 0.2738, 0.3437]], "relaxed_in": "r²SCAN", "before_relaxation": {"source": "a calculated one from the Open Quantum Materials Database", "space_group": "P-1", "cell": {"a": 6.154, "b": 6.174, "c": 6.404, "alpha": 62.24, "beta": 62.66, "gamma": 60.27}, "sites": [["Rb", "1a", 0, 0, 0], ["Rb", "2i", 0.2525, 0.2454, 0.2635], ["Ir", "1h", 0.5, 0.5, 0.5], ["F", "2i", 0.2283, 0.792, 0.6478], ["F", "2i", 0.2307, 0.3267, 0.6678], ["F", "2i", 0.3891, 0.6941, 0.1888]]}}, "values": {"formation_energy_eV_per_atom": -2.494, "energy_above_hull_meV_per_atom": 10, "cohesive_energy_eV_per_atom": 3.96, "band_gap_eV": 3.12, "gap_is_direct": false, "least_direct_gap_eV": 3.14, "density_g_per_cm3": 4.95, "volume_Å3_per_atom": 18.89, "magnetic_order": "none", "formation_energy_with_spin_orbit_eV_per_atom": -2.506, "band_gap_with_spin_orbit_eV": 2.79, "least_direct_gap_with_spin_orbit_eV": 2.81, "dimensions_of_bonding": 3, "is_polar": false, "nearest_neighbours_Å": {"Ir–F": 2.02, "Rb–F": 2.66}, "neighbours": {"Rb1": "6 F (4 at 2.66 and 2 at 2.70 Å) [RbF₆ octahedron, angles 80 to 100°]", "Rb2": "9 F at 2.81 to 3.36 Å [3 more F at 3.90 to 3.92 Å]", "Ir": "6 F at 2.02 Å [IrF₆ octahedron]", "F1": "1 Ir at 2.02 Å and 4 Rb (1 at 2.70, 1 at 2.88 and 2 at 3.19 Å)", "F2": "1 Ir at 2.02 Å and 4 Rb (3 at 2.66 to 2.93 and 1 at 3.36 Å)"}, "shortest_distances_of_other_pairs_Å": {"Rb–Ir": 3.78, "Rb–Rb": 3.85}, "lowest_mixture_of_other_formulas": [{"formula": "Rb2IrF6", "space_group": "P-3m1", "share_of_atoms": 0.675, "formation_energy_eV_per_atom": -2.434, "structure_is_from": "the Materials Project"}, {"formula": "RbF", "space_group": "Fm-3m", "share_of_atoms": 0.3, "formation_energy_eV_per_atom": -2.87, "structure_is_from": "the Materials Project"}, {"formula": "Ir", "share_of_atoms": 0.025}], "energy_above_that_mixture_meV_per_atom": 10}, "notes_on_the_results": {"notes": ["The crystal's relaxation began in space group P-1 with 10 atoms in the primitive cell, and ended within 0.03 Å of the higher symmetry of space group C2/m.", "Another structure of this formula, one from OQMD in space group P-1, is level with the crystal, and has nearly the same volume.", "No moments survive from a start with parallel spins.", "The band gap is indirect, from the zone-boundary point k = (1, 0, −0.5) to the zone-boundary point k = (1, 0, 0). The least direct gap lies at the zone-boundary point k = (1, 0, 0). Here k is in the reciprocal axes of the conventional cell."]}, "run_times": {"relaxation_and_ground_state": ["The learned potential PET-MAD, first guess at the structure, which DFT may not use (10 atoms): 13 s on 4 vCPUs (AMD EPYC).", "Our DFT code, r²SCAN single point, 2 runs (10 atoms, 48 k-points): 10 s and 13 s (spin-polarised) on 4 vCPUs (Intel Xeon).", "Our DFT code, r²SCAN relaxation, 2 runs (10 atoms): 12 s (6×6×6 k-mesh, 2 steps) and 14 s (48 k-points, 10 steps) on 16 vCPUs (Intel Xeon).", "Our DFT code, r²SCAN single point with band energies (10 atoms, 48 k-points, bands at 196 k-points): 6 s on 16 vCPUs (AMD EPYC).", "Our DFT code, r²SCAN single point with band energies (10 atoms, 48 k-points, bands at 73 k-points): 20 s on 4 vCPUs (Intel Xeon).", "Our DFT code, r²SCAN+SOC single point with band energies, 2 runs (10 atoms, 48 k-points): 10 s (with a search for the band edges over many further k-points) and 13 s (bands at 12 k-points) on 16 vCPUs (Intel Xeon).", "Together these used 18 vCPU-minutes."]}}